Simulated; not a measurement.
{"formula": "Sr2Ag2ZrS5", "space_group": "C2/m", "property": "effective masses", "method": {"name": "r²SCAN without spin–orbit coupling or phonons, as the bare bands' conductivity masses, averaged over each edge's carriers at 300 K", "program": "The DFT code and BoltzTraP2 26.3.1"}, "notes": ["A carrier's mass is the harmonic mean over directions.", "The distance to the next band is the least at one k-point, among the states within 0.1 eV of the edge.", "Coordinates of k are in the reciprocal axes of the conventional cell.", "The remaining notes are on the crystal's structure and ground state.", "r²SCAN puts Cu's and Ag's filled d levels too high, so such a compound's gap is typically 0.6 to 1.1 eV too narrow, and can close."], "caution": "Some of these results are doubtful; see the notes after them.", "structure": {"cell": {"a": 13.024, "b": 3.895, "c": 10.285, "beta": 120.18}, "sites": [["Ag", "4i", 0.3496, 0, 0.5842], ["Sr", "4i", 0.1546, 0, 0.7418], ["Zr", "2a", 0, 0, 0], ["S", "2d", 0, 0.5, 0.5], ["S", "4i", 0.1716, 0, 0.2697], ["S", "4i", 0.3933, 0, 0.0571]], "relaxed_in": "r²SCAN", "starting_structure": "a calculated one, made by putting other elements into a structure from the Materials Project or the Crystallography Open Database and relaxing it with the learned potential PET-OMat"}, "values": {"electron_mass_mₑ": 0.57, "electron_masses_by_direction_mₑ": {"along b": 0.26, "at 10° from a": 0.87, "at 10° from the normal to the ab plane": 4.1}, "electron_density_of_states_mass_mₑ": 0.85, "effective_density_of_conduction_states_at_300_K_per_cm3": 2e+19, "conduction_bottom_at": "zone-boundary point k = (1, 0, 0)", "distance_to_the_next_conduction_band_eV": 1.39, "hole_mass_mₑ": 0.64, "hole_masses_by_direction_mₑ": {"along b": 0.37, "at 12° from c": 0.64, "at 12° from the normal to the bc plane": 2.3}, "hole_density_of_states_mass_mₑ": 0.76, "effective_density_of_valence_states_at_300_K_per_cm3": 1.7e+19, "valence_top_at": "Γ", "distance_to_the_next_valence_band_eV": 0.31}, "ground_state": {"method": "r²SCAN", "program": "dft", "energy_above_hull_meV_per_atom": 13, "magnetic_order": "none"}, "notes_on_the_results": {"notes": ["The gap of these bands, 0.61 eV, is well under HSE06's with spin–orbit coupling, 1.16, so a light band's mass is probably too light."], "on_the_method": {"known_error": "These bands' gap is far from HSE06's, which our tests don't cover, and a light band's mass can then be off by a factor of two or more."}}, "run_times": {"this_property": ["r²SCAN single point with band energies, 5 runs (10 atoms, 108 k-points): from 9 s (bands at 257 k-points) to 14 s (bands at 258 k-points) on 16 vCPUs (AMD EPYC), summing to 55 s.", "BoltzTraP2, band interpolation and Boltzmann transport (10 atoms, 3 bands, 560 irreducible k-points): 8 s on 4 vCPUs (AMD EPYC).", "Together these used 15 vCPU-minutes."]}}